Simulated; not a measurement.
{"formula": "CsLaS2", "space_group": "R-3m", "property": "band gap under pressure", "method": {"name": "r²SCAN+rVV10, from cells of slightly less and more volume with the shape and atoms relaxed, at 0 K", "program": "dft", "known_error": "In our tests of r²SCAN on nine mostly stiff crystals without moments, the gap's dE/d ln V was on average 1.0 eV from the measured one and its dE/dP 7 meV per GPa, though a soft crystal's error per GPa can be many times that."}, "notes": ["The remaining notes are on the crystal's structure and ground state.", "The gap in r²SCAN+rVV10 is typically 20 to 30% too narrow, by our tests."], "structure": {"cell": {"a": 4.31, "c": 24.087}, "sites": [["Cs", "3a", 0, 0, 0], ["La", "3b", 0, 0, 0.5], ["S", "6c", 0, 0, 0.2298]], "relaxed_in": "r²SCAN+rVV10", "starting_structure": "a calculated one from the Materials Project"}, "values": {"gap_slope_with_pressure_meV_per_GPa": -31.3, "gap_slope_with_log_volume_eV": 1.3, "least_direct_gap_slope_with_log_volume_eV": 1.83, "hydrostatic_bulk_modulus_GPa": 41.7}, "ground_state": {"method": "r²SCAN+rVV10", "program": "dft", "energy_above_hull_meV_per_atom": 0, "band_gap_eV": 2.76, "magnetic_order": "none"}, "notes_on_the_results": {"notes": ["With 2% less and more volume (steps of 0.02 in ln V), and the shape and atoms relaxed, the pressure changes by +0.87 and −0.80 GPa, which is a bulk modulus of 41.7 GPa. Each 1% of volume changes a by 0.32% and c by 0.35%.", "The r²SCAN+rVV10 gap changes by −27 meV when squeezed and by +25 meV when stretched, so dE/d ln V is 1.30 eV and dE/dP is −31.3 meV per GPa.", "The least direct gap changes by −39 meV when squeezed and by +34 meV when stretched, so its dE/d ln V is 1.83 eV and its dE/dP is −44.0 meV per GPa."]}, "run_times": {"this_property": ["r²SCAN+rVV10 relaxation in a fixed cell, 5 runs (4 atoms, 338 k-points): from 9 s (1 step) to 14 s (3 steps) on 4 vCPUs (AMD EPYC), summing to 57 s.", "r²SCAN+rVV10 single point with band energies, 3 runs (4 atoms, 81 k-points, bands at 40 k-points): 7 s each on 4 vCPUs (AMD EPYC), summing to 21 s.", "Together these used 5.2 vCPU-minutes."]}}